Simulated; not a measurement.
{"formula": "Ca2CrPt4Ge3", "space_group": "P-4m2", "property": "electric field gradients and quadrupole couplings", "method": {"name": "r²SCAN", "program": "dft", "known_error": "In our tests on 74 crystals, none a known magnet or with a U, 83 quadrupole couplings lay typically 10% from the measured ones, but small ones can be far off, and in four salts with nearly degenerate d orbitals Fe's Mössbauer splittings were mostly 1.6 to 3 times too large."}, "notes": ["Spin–orbit coupling is left out, which can move the gradients at and beside Pt. In our tests it moved some heavy elements' by next to nothing, and Bi's in Bi₂Se₃ by over half.", "The gradients are those of the magnetic state, whose order, uneven filling of the orbitals or slight distortion can give a site a gradient or an asymmetry that the structure's symmetry forbids.", "The remaining notes are on the crystal's structure and ground state.", "r²SCAN puts the magnetic metals Cr, Fe and Co too low in energy beside many of their compounds, so one that has been made can seem unstable, most of all where that element is among its competing phases.", "r²SCAN can give a metal moments that are too large, or that the real one lacks, and can choose the wrong order."], "caution": "Some of these results are doubtful; see the notes after them.", "structure": {"cell": {"a": 4.163, "c": 10.701}, "sites": [["Ca", "2g", 0, 0.5, 0.252], ["Cr", "1a", 0, 0, 0], ["Pt", "1c", 0.5, 0.5, 0.5], ["Pt", "1d", 0, 0, 0.5], ["Pt", "2g", 0, 0.5, 0.8616], ["Ge", "1b", 0.5, 0.5, 0], ["Ge", "2g", 0, 0.5, 0.6355]], "relaxed_in": "r²SCAN", "starting_structure": "a calculated one from the Alexandria database"}, "values": {"sites": null}, "ground_state": {"method": "r²SCAN", "program": "dft", "energy_above_hull_meV_per_atom": 29, "magnetic_order": "antiferromagnetic"}, "notes_on_the_results": {"notes": ["The gradients are for atoms at rest. Vzz is the tensor's principal value of largest size, in 10²¹ V/m², and η its asymmetry. A site's number counts its element's sites in the structure's order. None is given as a value, since a gradient at Pt didn't settle.", "At Pt1, Vzz = +3.73 along c and η = 0.", "The gradient at Pt2 didn't settle, since its Vzz of about +0.50 changes by 0.15 on a coarser mesh of k-points.", "At Pt3, Vzz = +22.7 at right angles to c and η = 0.12.", "By Löwdin's projections, Pt1's d orbitals hold 9.00 electrons, and dxy + dx²−y² − (dxz + dyz)/2 − dz² is −0.05, with z along the axis of Vzz; Pt3's d orbitals hold 9.03 electrons, and dxy + dx²−y² − (dxz + dyz)/2 − dz² is −0.07, with z along the axis of Vzz. These counts move charge from anions to cations, so they compare only between sites with like neighbours, and to about 0.03 electron. A positive imbalance makes Vzz more positive, but uneven p orbitals, which aren't counted, often outweigh it.", "Vzz at other sites: Ca +1.03, Cr −0.21, Ge1 −0.30, Ge2 −5.48.", "At another element's site that isn't called unsure, a coarser mesh of k-points may change the gradient by up to a quarter, or by 0.04 × 10²¹ V/m² where it is small."]}, "run_times": {"this_property": ["r²SCAN single point with electric field gradients, 2 runs (20 atoms, spin-polarised, 800 eV cutoff): 74 s (243 k-points) and 2.8 min (512 k-points) on 16 vCPUs (AMD EPYC).", "r²SCAN single point (20 atoms, 243 k-points, spin-polarised): 70 s on 16 vCPUs (AMD EPYC).", "Together these used 83 vCPU-minutes."]}}